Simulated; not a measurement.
{"formula": "LaY2Cu2Al7", "space_group": "R-3m", "property": "Bader charges", "method": {"name": "r²SCAN, with Bader's analysis of the density", "program": "our DFT code", "known_error": "In our tests on over 100 crystals, our DFT code's and VASP's mean charges of an element differed by 0.01 e in the median, and by about 0.3 e at most, in perchlorates, where our DFT code's match a calculation with all the electrons."}, "notes": ["Sites are numbered by element in the order of the structure's list, and are given only where an element's atoms differ by 0.05 e or more.", "A Bader charge is not an oxidation state: in a salt it's usually smaller, and in an alloy it also counts how the atoms share the space.", "Our own script averages the atoms' charges, and gives any maximum of the density on a bond between two like atoms of a non-metal or metalloid to those atoms.", "Electrons between the atoms, as in an electride, count as an atom's unless the density has a maximum there."], "values": {"mean_charges_e": {"La": 1.35, "Y": 1.41, "Cu": -1.49, "Al": -0.17}, "charges_of_unlike_sites_e": {"Al1": -0.49, "Al2": -0.11}, "mean_basin_volumes_Å3": {"La": 22.2, "Y": 16.9, "Cu": 20.6, "Al": 18.4}}, "structure": {"cell": {"a": 5.531, "c": 25.616}, "sites": [["La", "3a", 0, 0, 0], ["Y", "6c", 0, 0, 0.1421], ["Cu", "6c", 0, 0, 0.3354], ["Al", "3b", 0, 0, 0.5], ["Al", "18h", 0.1637, 0.8363, 0.254]], "relaxed_in": "r²SCAN", "starting_structure": "a calculated one from the Open Quantum Materials Database"}, "ground_state": {"method": "r²SCAN", "program": "our DFT code", "energy_above_hull_meV_per_atom": 0, "magnetic_order": "none"}, "run_times": {"this_property": ["Our DFT code, r²SCAN single point with Bader charges (12 atoms, 500 k-points): 53 s on 4 vCPUs (AMD EPYC)."]}}